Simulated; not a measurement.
{"formula": "SrAu9In2", "space_group": "R-3m", "property": "relaxed structure and formation energy", "method": {"name": "r²SCAN", "program": "dft", "known_error": "On alloys and other crystals with few anions or none in our tests, it missed measured formation enthalpies by 0.05 eV per atom and volumes by 1.5% on average. Its competing phases and elements may have used any of our builds. Put on one zero, their energies agreed within 0.13 meV per atom in nine of ten, but about one magnetic run in fifty ended in another state."}, "notes": ["A learned potential took the relaxation's first steps, and DFT finished it. No distortion of lower symmetry was looked for, except any that an order of spins or orbitals brings, so the crystal may be unstable against one.", "The values with spin–orbit coupling rest on a further run, with no atom moved. All the others leave it out.", "The hull is built from a list of measured and predicted phases of these elements, in the same method. Most of those were relaxed by a learned potential and then loosely by DFT, which in a few left the potential's cell as it was.", "In our tests the cohesive energies of 22 transition metals missed by 0.4 eV per atom on average, and a compound carries its elements' errors in proportion.", "The states at the Fermi level are averaged over about 0.1 eV.", "A label such as Au1 counts that element's sites, in the structure's order.", "The formation energy is relative to fcc Sr (ferromagnetic in r²SCAN, unlike the real metal; the moments lower that metal by about 8 meV per Sr atom), fcc Au and tetragonal In.", "Our list of phases has no other structure of this formula, so none was compared."], "values": {"formation_energy_eV_per_atom": -0.27, "energy_above_hull_meV_per_atom": 65, "cohesive_energy_eV_per_atom": 3.39, "band_gap_eV": 0.0, "states_at_fermi_level_per_eV_per_atom": 0.31, "unenhanced_sommerfeld_coefficient_mJ_per_K2_per_mol_of_atoms": 0.72, "density_g_per_cm3": 13.92, "volume_Å3_per_atom": 20.77, "magnetic_order": "none", "formation_energy_with_spin_orbit_eV_per_atom": -0.274, "band_gap_with_spin_orbit_eV": 0.0, "states_at_fermi_level_with_spin_orbit_per_eV_per_atom": 0.32, "dimensions_of_bonding": 3, "is_polar": false, "nearest_neighbours_Å": {"Au–Au": 2.76, "Au–In": 3.22, "Sr–Au": 3.26}, "neighbours": {"Sr": "18 Au (6 at 3.26 and 12 at 3.65 Å) and 2 In at 3.93 Å", "Au1": "6 Au at 2.76 Å and 6 In at 3.31 Å [icosahedron]", "Au2": "9 Au (3 at 2.82, 3 at 2.83 and 3 at 3.26 Å) and 3 Sr at 3.26 Å", "Au3": "7 Au at 2.76 to 2.86 Å, 3 In (1 at 3.22 and 2 at 3.25 Å) and 2 Sr at 3.65 Å [icosahedron]", "In": "12 Au (3 at 3.22, 6 at 3.25 and 3 at 3.31 Å), 3 In at 3.47 Å and 1 Sr at 3.93 Å"}, "lowest_mixture_of_other_formulas": [{"formula": "SrAu5", "space_group": "P6/mmm", "share_of_atoms": 0.5, "formation_energy_eV_per_atom": -0.482, "structure_is_from": "the Materials Project"}, {"formula": "Au10In3", "space_group": "P6_3/m", "share_of_atoms": 0.309, "formation_energy_eV_per_atom": -0.131, "structure_is_from": "the Materials Project"}, {"formula": "AuIn", "space_group": "Cmcm", "share_of_atoms": 0.191, "formation_energy_eV_per_atom": -0.28, "structure_is_from": "our own calculations"}], "energy_above_that_mixture_meV_per_atom": 65}, "structure": {"cell": {"a": 5.646, "c": 27.086}, "sites": [["Sr", "3a", 0, 0, 0], ["Au", "3b", 0, 0, 0.5], ["Au", "6c", 0, 0, 0.3335], ["Au", "18h", 0.1644, 0.8356, 0.2481], ["In", "6c", 0, 0, 0.1449]], "relaxed_in": "r²SCAN", "before_relaxation": {"source": "a calculated one from the Alexandria database", "space_group": "R-3m", "cell": {"a": 5.643, "c": 28.025}, "sites": [["Sr", "3a", 0, 0, 0], ["Au", "3b", 0, 0, 0.5], ["Au", "6c", 0, 0, 0.3331], ["Au", "18h", 0.1652, 0.8348, 0.2489], ["In", "6c", 0, 0, 0.1451]]}}, "notes_on_the_results": {"notes": ["No lower state came from starting with parallel or opposed spins."]}, "run_times": {"relaxation_and_ground_state": ["The learned potential PET-MAD, first guess at the structure, which DFT may not use (12 atoms): 15 s on 4 vCPUs (Intel Xeon).", "r²SCAN single point, 8 runs (12 atoms): from 17 s (32 k-points, spin-polarised) to 70 s (196 k-points, spin-polarised, light settings) on 4 vCPUs (Intel Xeon), summing to 5.0 min.", "r²SCAN single point, 4 runs (24 atoms, spin-polarised, light settings): from 9 s (98 k-points) to 45 s (100 k-points) on 16 vCPUs, summing to 82 s.", "r²SCAN relaxation, 2 runs (12 atoms): 17 s (196 k-points, 7 steps) and 36 s (392 k-points, 5 steps) on 16 vCPUs (Intel Xeon).", "r²SCAN single point with band energies (12 atoms, 196 k-points, bands at 98 k-points): 19 s on 16 vCPUs (Intel Xeon).", "r²SCAN single point with density of states (12 atoms, 108 k-points, 864-point k-mesh for the density of states): 14 s on 16 vCPUs (Intel Xeon).", "r²SCAN+SOC single point with density of states (12 atoms, 108 k-points, 864-point k-mesh for the density of states): 25 s on 16 vCPUs (AMD EPYC).", "Together these used 72 vCPU-minutes."]}}